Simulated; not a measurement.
{"formula": "Dy2O3", "space_group": "Ia-3", "property": "the band gap in the modified Becke–Johnson potential, a semilocal stand-in for a hybrid", "method": {"name": "the mBJ potential, starting from the crystal as relaxed in r²SCAN", "program": "VASP 6.6.1", "run_in": "mBJ", "in_general": "Tran and Blaha's potential (2009) is made for gaps. It is self-consistent on the ground state's structure and magnetic order, without spin–orbit coupling. In our tests against measured gaps, it erred by 0.2 eV without bias for 29 common s–p semiconductors, where r²SCAN was 0.55 too low. mBJ averaged 0.7 too low for wide-gap insulators, 0.4 for empty d shells and 1.3 for copper(I). Open d shells can be far off. VASP gives the potential and its levels, and our own scripts find the band edges.", "caveats": ["The authors of mBJ fitted its two parameters to the measured band gaps of 23 solids, and this crystal may have been among them.", "Our PAW files hold the 4f electrons of Dy in the core, as those of a trivalent ion, so its 4f moments and levels are left out unless a method treats that shell by name."]}, "values": {"band_gap_in_mBJ_in_eV": 6.34, "excess_of_the_least_direct_gap_over_the_band_gap_in_mBJ_in_eV": 0.04}, "structure": {"cell": {"a": 10.598}, "sites": [["Dy", "8a", 0, 0, 0], ["Dy", "24d", 0.2825, 0, 0.25], ["O", "48e", 0.0986, 0.141, 0.6295]], "relaxed_in": "r²SCAN", "starting_structure": "a calculated one from the Materials Project"}, "notes_on_the_results": {"notes": ["Band gap in mBJ, by VASP, on the structure that r²SCAN gave: 6.34 eV, indirect, from a point near k = (0.6, 0, 0) to Γ. The least direct gap is 6.38 eV, at Γ. Here k is in the reciprocal axes of the conventional cell.", "The potential's strength c, which follows from the cell's mean of |∇ρ|/ρ, is 1.42. Becke and Johnson's own potential has c = 1.", "Band gap in r²SCAN itself, by our DFT code in the ground state: 4.50 eV, indirect, from a point near k = (0.5, 0, 0) to Γ."]}, "run_times": {"this_calculation": ["VASP, mBJ ground state and band-edge search (40 atoms, 3×3×3 k-mesh): 7.8 min on 16 vCPUs (Intel Xeon)."]}}